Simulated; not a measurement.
{"material": "amorphous Si₈₅Ca₁₅ oxide", "family": "silicate glasses and oxynitrides", "design": {"base": "Si", "second": "Ca", "second_percent": 15, "third": null, "third_percent": 0, "fourth": null, "fourth_percent": 0, "nitrogen": 0}, "nominal_atomic_percent": {"Ca": 5.26, "O": 64.91, "Si": 29.82}, "method": "One cell of this glass, which learned potentials quenched from the melt and DFT then relaxed. One cell's values scatter about the glass's. Springs kept the hot anions from pairing. So fast a quench leaves more disorder than a real glass has, and the composition may really crystallise or unmix. VASP then calculated the cells in r²SCAN+rVV10 at one k-point, without spin. A cell counts as relaxed if no force is over 0.15 eV/Å. A learned potential proposes how the ions follow a strain or a field, and directions in which it slides are pinned. That can leave one cell's modulus a fifth too high. The moduli are Voigt's averages, an upper bound. Neighbours are counted within 1.32 times the cation's usual distance to its three nearest anions, and their means are over the cations. The mean bond length averages each kind of bond's median. The formation energy is from the elements' crystals and molecules, whose runs had their own cutoff and k-meshes, with no correction. The electrons' responses are plain r²SCAN's. The spectrum is of independent electrons on a finer mesh, with the empty bands raised by HSE06's shift. Tauc's line is fitted where α is 30,000 to 200,000 per cm, and no gap is given where it ends well below the cells' lowest transitions. The index is at 633 nm, from ε∞ in a finite field, with that spectrum's dispersion.", "check_against_measurements": {"summary": "Against measurements on dense films and bulk glasses of oxides and oxynitrides, this method's mean error, and its root-mean-square error in a change, were: density 1% low and 5% (45 cases); Young's modulus 18% low and 21% (29 cases); index 1% high and 3% (34 cases); dielectric constant κ 3% low and 37% (76 cases); Tauc gap 13% low and 23% (31 cases, and 1 with no value). Over amorphous materials of all sorts, they were 1% high and 2% for 50 bond lengths, and 1% high and 13% for 53 coordination numbers. No formation energy or thermal conductivity was compared.", "properties": {"density": {"bar": "met", "least_change_taken_as_resolved": "12%"}, "Young's modulus": {"bar": "missed, with an error in a change of 21% (23% among films), against a bar of 11% and 64% for predicting no change", "least_change_taken_as_resolved": "26%"}, "refractive index": {"bar": "missed, with an error in a change of 4.1% among films, against a bar of 3.5% and 19% for predicting no change", "least_change_taken_as_resolved": "7%"}, "dielectric constant κ": {"bar": "missed, with an error in a change of 37% (45% among films), against a bar of 15% and 90% for predicting no change", "least_change_taken_as_resolved": "45%"}, "Tauc gap": {"bar": "missed, with an error in a change of 23%, against a bar of 9% and 39% for predicting no change", "least_change_taken_as_resolved": "26%"}, "mean bond length": {"bar": "missed, with an error in a change of 2.7% among films, against a bar of 2% and 22% for predicting no change", "least_change_taken_as_resolved": "4%"}, "mean coordination number": {"bar": "missed, with an error in a change of 13% (15% among films), against a bar of 10% and 69% for predicting no change", "least_change_taken_as_resolved": "17%"}}}, "atoms_in_the_cell": {"Ca": 5, "O": 65, "Si": 30}, "density_g_per_cm3": 2.368, "youngs_modulus_gpa": 56.691, "mean_coordination": 4.171, "mean_bond_length_angstrom": 1.77, "formation_energy_ev_per_atom": -3.012, "static_dielectric_constant": 5.046, "refractive_index": 1.51, "tauc_gap_ev": 6.489, "bulk_modulus_gpa": 33.109, "shear_modulus_gpa": 23.337, "electronic_dielectric_constant": 2.253, "hse06_gap_between_levels_at_gamma_ev": 5.556, "failures": [], "structure_from_the_learned_potential": {"cubic_cell_side_angstrom": 11.37, "positions_angstrom": {"Ca": [[9.881, 8.045, 4.564], [6.33, 6.862, 2.078], [6.482, 9.028, 4.837], [6.034, 6.461, 8.272], [2.587, 3.547, 4.592]], "O": [[5.544, 1.273, 3.351], [9.674, 9.692, 2.485], [3.592, 0.499, 7.825], [6.976, 5.273, 5.548], [7.595, 8.646, 0.846], [0.8, 7.249, 3.534], [8.032, 7.827, 3.238], [6.978, 7.508, 9.89], [6.239, 1.014, 9.736], [1.371, 8.391, 10.852], [6.732, 4.359, 1.675], [2.209, 10.984, 5.806], [4.42, 2.612, 1.544], [5.578, 0.423, 0.827], [5.056, 4.281, 3.493], [1.29, 4.029, 8.404], [10.611, 2.586, 3.885], [8.948, 3.744, 6.616], [8.576, 10.009, 5.288], [8.48, 9.727, 9.996], [3.317, 9.182, 1.026], [1.895, 2.158, 6.669], [4.055, 1.413, 5.416], [8.932, 1.035, 6.489], [8.788, 2.698, 1.843], [5.24, 7.671, 6.495], [11.284, 10.569, 7.018], [2.144, 6.834, 1.411], [5.903, 9.85, 10.477], [9.477, 6.096, 5.429], [10.447, 7.013, 10.884], [10.84, 2.286, 7.759], [2.805, 9.204, 3.601], [8.948, 5.018, 0.487], [11.295, 4.546, 10.672], [4.429, 5.214, 5.701], [1.688, 1.594, 9.235], [11.075, 8.704, 8.879], [0.707, 8.978, 5.21], [1.0, 6.43, 9.193], [7.399, 3.07, 10.957], [8.438, 3.916, 4.056], [10.972, 0.753, 2.165], [11.257, 0.08, 4.583], [2.816, 7.25, 5.319], [5.148, 7.196, 3.935], [1.737, 1.774, 3.716], [4.99, 5.108, 9.611], [6.549, 0.272, 5.565], [8.407, 1.168, 3.979], [3.775, 7.136, 10.805], [6.029, 2.907, 5.452], [3.393, 0.098, 2.245], [8.315, 2.306, 8.659], [1.013, 10.027, 2.008], [11.135, 5.702, 1.716], [6.913, 10.133, 2.925], [3.77, 0.121, 10.344], [10.499, 10.413, 0.212], [10.478, 11.267, 9.232], [2.542, 4.782, 10.636], [8.646, 0.831, 10.84], [4.511, 5.201, 0.971], [1.894, 4.859, 3.143], [1.687, 10.423, 8.995]], "Si": [[8.054, 9.211, 2.356], [4.694, 1.045, 2.005], [0.131, 10.229, 8.561], [5.608, 1.424, 4.94], [9.056, 2.557, 3.443], [2.696, 0.305, 9.169], [8.23, 0.191, 5.295], [8.03, 3.75, 0.892], [4.012, 5.497, 10.761], [1.859, 8.141, 4.391], [5.375, 11.351, 10.66], [10.864, 10.567, 1.759], [0.256, 7.647, 9.957], [2.653, 7.887, 0.317], [8.591, 4.81, 5.421], [0.245, 1.344, 3.564], [5.7, 4.432, 5.012], [0.672, 10.546, 5.628], [2.629, 10.044, 2.215], [7.635, 1.792, 10.012], [9.484, 10.893, 10.436], [9.262, 2.343, 7.355], [2.932, 0.897, 6.415], [1.027, 2.493, 8.045], [10.45, 5.562, 0.268], [1.216, 4.921, 9.743], [7.229, 8.875, 10.605], [5.132, 4.016, 1.879], [4.43, 6.9, 5.35], [1.179, 6.049, 2.448]]}}, "structure_relaxed_by_dft": {"cubic_cell_side_angstrom": 11.347, "positions_angstrom": {"Ca": [[9.877, 8.013, 4.526], [6.314, 6.852, 2.056], [6.484, 9.005, 4.852], [5.961, 6.473, 8.29], [2.578, 3.548, 4.598]], "O": [[5.543, 1.289, 3.349], [9.657, 9.682, 2.494], [3.588, 0.457, 7.812], [6.979, 5.285, 5.545], [7.587, 8.648, 0.856], [0.791, 7.219, 3.52], [8.008, 7.809, 3.238], [6.94, 7.468, 9.915], [6.206, 1.011, 9.706], [1.358, 8.378, 10.817], [6.7, 4.348, 1.685], [2.232, 10.946, 5.762], [4.39, 2.609, 1.545], [5.584, 0.437, 0.834], [5.032, 4.27, 3.507], [1.311, 4.024, 8.367], [10.603, 2.59, 3.866], [8.93, 3.739, 6.614], [8.583, 9.979, 5.276], [8.451, 9.69, 9.956], [3.319, 9.167, 1.006], [1.892, 2.127, 6.651], [4.067, 1.422, 5.418], [8.937, 1.033, 6.467], [8.773, 2.702, 1.835], [5.213, 7.684, 6.489], [11.286, 10.583, 6.996], [2.14, 6.828, 1.397], [5.881, 9.825, 10.472], [9.502, 6.078, 5.419], [10.411, 7.004, 10.856], [10.824, 2.289, 7.749], [2.803, 9.163, 3.584], [8.905, 5.025, 0.488], [11.241, 4.53, 10.618], [4.43, 5.212, 5.717], [1.694, 1.595, 9.22], [11.029, 8.697, 8.847], [0.701, 8.958, 5.191], [0.978, 6.421, 9.149], [7.369, 3.061, 10.938], [8.425, 3.915, 4.054], [10.968, 0.759, 2.131], [11.257, 0.092, 4.548], [2.801, 7.221, 5.315], [5.143, 7.165, 3.931], [1.759, 1.786, 3.678], [4.975, 5.058, 9.606], [6.552, 0.27, 5.564], [8.399, 1.166, 3.963], [3.762, 7.117, 10.753], [6.05, 2.912, 5.446], [3.396, 0.091, 2.254], [8.307, 2.277, 8.651], [1.012, 9.993, 2.004], [11.118, 5.671, 1.697], [6.889, 10.121, 2.944], [3.752, 0.12, 10.348], [10.467, 10.368, 0.203], [10.436, 11.258, 9.207], [2.508, 4.782, 10.623], [8.597, 0.806, 10.841], [4.483, 5.204, 0.98], [1.925, 4.847, 3.124], [1.67, 10.401, 8.998]], "Si": [[8.035, 9.204, 2.368], [4.686, 1.049, 2.009], [0.12, 10.223, 8.539], [5.618, 1.431, 4.939], [9.044, 2.558, 3.434], [2.69, 0.298, 9.162], [8.229, 0.187, 5.279], [7.997, 3.749, 0.893], [3.988, 5.474, 10.744], [1.849, 8.111, 4.379], [5.358, 11.329, 10.649], [10.846, 10.543, 1.746], [0.24, 7.637, 9.921], [2.647, 7.875, 0.297], [8.589, 4.808, 5.423], [0.266, 1.355, 3.527], [5.702, 4.436, 5.016], [0.684, 10.531, 5.599], [2.63, 10.016, 2.205], [7.606, 1.779, 9.998], [9.448, 10.86, 10.41], [9.25, 2.337, 7.345], [2.944, 0.878, 6.4], [1.034, 2.487, 8.026], [10.415, 5.548, 0.253], [1.197, 4.914, 9.704], [7.206, 8.852, 10.597], [5.096, 4.015, 1.891], [4.417, 6.888, 5.347], [1.184, 6.025, 2.429]]}}, "run_times": ["melt and quench on the learned potential PET-MAD-S 1.6 (with VASP's single points, to correct its pressure), 6 runs (100 to 102 atoms): 6,552 to 7,205 s each on 4 vCPUs (AMD EPYC).", "r²SCAN+rVV10 relaxation in VASP, 6 runs (100 to 102 atoms): 308 to 708 s each on 16 vCPUs (AMD EPYC, Intel Xeon).", "r²SCAN response to a field in VASP, 4 runs (100 to 102 atoms): 1,698 to 2,013 s each on 16 vCPUs (AMD EPYC).", "r²SCAN response to a field in VASP (again, by damped steps, as the Born charges had missed their sum rule), 2 runs (100 atoms): 1,544 to 1,910 s each on 16 vCPUs (AMD EPYC).", "r²SCAN+rVV10 force constants in VASP, 4 runs (100 to 102 atoms): 508 to 646 s each on 16 vCPUs (AMD EPYC).", "r²SCAN+rVV10 elastic constants in VASP, with no result: 2,038 s on 16 vCPUs (AMD EPYC).", "HSE06 levels in VASP, 4 runs (100 to 102 atoms): 149 to 241 s each on 16 vCPUs (AMD EPYC).", "r²SCAN optical spectrum in VASP, 4 runs (100 to 102 atoms): 466 to 881 s each on 16 vCPUs (AMD EPYC).", "r²SCAN+rVV10 elastic constants in VASP, 5 runs (100 to 102 atoms): 724 to 1,412 s each on 16 vCPUs (AMD EPYC, Intel Xeon)."]}